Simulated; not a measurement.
{"material": "amorphous SiO₂/largely crystalline HfO₂ with an oxide layer of 75% V and 25% Be", "family": "dipole layers between amorphous silica and largely crystalline hafnia", "design": {"dopant": "Be", "codopant": "V", "share": 75}, "added_cations_1e14_per_cm2": {"Be": 1.81, "V": 5.44}, "method": "Learned potentials made this structure. NEP89 quenched the two films, and PET-MAD relaxed them, and then, with every mass set to 25 u, melted the middle of the stack at 5000 K, held it at 3200 K for 4.5 ps, cooled it to 1400 K in 9 ps and then to 100 K, and relaxed it. r²SCAN at 500 eV (PAW, Γ point, dipole correction) then relaxed it for up to 12 steps, towards 0.12 eV/Å. Atoms tagged 0 stayed where the potentials put them, and those tagged 2 moved as one body. The undoped stacks' and crystalline oxides' values were calculated beforehand in the DFT code, with the same PAW files. A threshold shift is the vacuum step of a blank, which is the same stack with a layer of HfO₂, less this stack's.", "check_against_measurements": "This method missed its check: for six elements, differences between mean shifts were 0.32 V off, where 0.25 was allowed and predicting no change gives 0.44. That supports a large change's direction, and not its size. The other quantities are unchecked. No measured shift was compared for Be. No measured shift was compared for V.", "limits": "There is no silicon channel, gate metal or fixed charge, and the layer was put at the interface by hand. The potentials have no explicit long-range electrostatics. PET-MAD's energies favour large dipoles more than r²SCAN's do, so it probably exaggerates differences between layers. The slab's free faces can set its gap. The melt's height is fixed by an assumed volume for each oxide, which the added thickness mostly repeats.", "note": "This is one small glass. Its step scatters from glass to glass by 0.6 to 1.2 V, depending on the layer, so only the mean of many is a prediction. A state's shares are as the DFT code divides it among the atoms, and another division would give other shares.", "zero_of_the_shifts": "The blank only adds HfO₂ to HfO₂, which should shift nothing, yet its vacuum step lies 0.26 ± 0.05 V from that of the stack with no layer, for an unknown cause. So the zero of these shifts is unsure by about that much, and those from the blank were mostly more negative than the measured ones.", "threshold_shift_of_all_cells_V": {"mean": 0.0, "standard_error": 0.072, "cells": 127, "mean_from_the_stack_with_no_layer": 0.265}, "r2SCAN": {"vacuum_step_hafnia_less_silica_eV": -2.111, "slab_gap_eV": 1.981, "highest_filled_state_shares": {"O": 0.95, "Si": 0.02, "Hf": 0.01, "V": 0.02, "Be": 0.01}, "lowest_empty_state_shares": {"O": 0.28, "Si": 0.01, "Hf": 0.01, "V": 0.7, "Be": 0.0}, "threshold_shift_V": 1.095, "largest_force_left_eV_per_angstrom": 0.081, "dopants": {"Be": {"effective_coordination_number": 2.86, "oxygen_bond_angstrom": 1.549, "share_of_its_oxygens_on_Si": 0.33, "share_of_its_oxygens_on_Hf": 0.5}, "V": {"effective_coordination_number": 4.16, "oxygen_bond_angstrom": 1.75, "share_of_its_oxygens_on_Si": 0.19, "share_of_its_oxygens_on_Hf": 0.63}}, "Si_O_Si_bridges": 43, "oxygens_on_one_Si": 10, "O_O_bonds": 0}, "structure_from_the_learned_potentials": {"cell_angstrom": [10.5, 10.5, 29.0], "elements": "O Si O O O Si Si Si Si O O Si O O O O Si O O O O O O Si O Si O O O O O Si O O O O Si O O Si O O Si O Si Si O O O Si Si Si Si O Si Si O Si O O O Si Si O O O O O O O O O O Hf O O O Hf Hf Hf O O O Hf O O O O Hf Hf Hf Hf O Hf Hf O O O O O Hf Hf O O O Hf Hf Hf O O O O O O O Hf O O O O O O O Hf O O Hf Hf Hf O O Hf O O O O Hf O O O O O O Hf V V O O O O V O V V O O O O O O O Be V Be O O O O O", "tags": "1001110111111100000110001101011101111010101110000101000111010000011100012222111221212111111121221122212122212222111211122112121221112211221122121111111111111111111111111", "positions_angstrom": [[3.683, 1.918, 11.6], [4.524, 10.298, 5.679], [1.972, 4.996, 6.225], [3.462, 0.105, 9.703], [2.136, 5.464, 10.328], [4.394, 3.24, 12.196], [3.104, 3.962, 6.796], [8.188, 8.379, 12.892], [5.465, 7.48, 10.12], [0.763, 8.313, 10.418], [8.014, 6.83, 12.371], [0.502, 8.23, 12.059], [4.379, 4.254, 10.923], [7.591, 2.482, 9.695], [4.598, 0.019, 7.317], [3.506, 0.895, 5.016], [0.924, 6.164, 6.691], [7.426, 4.479, 6.072], [9.435, 8.549, 8.389], [8.047, 2.934, 14.188], [7.035, 7.238, 9.944], [1.912, 10.171, 6.621], [0.801, 6.593, 8.26], [9.848, 1.529, 6.024], [9.671, 4.859, 15.119], [8.037, 6.338, 10.823], [3.828, 8.836, 5.455], [7.877, 1.277, 12.085], [4.62, 3.964, 6.128], [6.406, 0.874, 14.457], [4.544, 6.374, 9.449], [10.395, 7.523, 9.261], [3.237, 8.404, 7.974], [5.877, 0.802, 10.449], [6.918, 9.206, 12.269], [5.26, 8.628, 14.201], [4.352, 0.598, 10.974], [7.57, 10.186, 7.273], [5.883, 2.825, 12.706], [2.565, 8.672, 6.499], [9.568, 8.968, 12.319], [9.697, 3.078, 6.43], [7.095, 1.951, 13.338], [5.016, 7.544, 11.687], [5.357, 8.835, 12.599], [2.15, 1.126, 5.899], [9.974, 0.565, 7.337], [9.91, 5.659, 6.307], [6.497, 2.114, 6.66], [3.607, 5.107, 9.747], [7.138, 0.727, 6.089], [7.473, 1.096, 10.496], [8.919, 4.444, 6.778], [8.658, 4.427, 8.397], [4.135, 9.626, 8.602], [7.385, 4.002, 9.289], [5.33, 8.887, 9.357], [8.354, 4.002, 15.362], [6.092, 4.233, 8.275], [1.598, 8.717, 13.101], [2.488, 2.455, 6.795], [8.942, 10.105, 8.155], [6.124, 3.7, 6.731], [1.508, 7.546, 6.017], [8.492, 1.073, 5.244], [7.445, 4.836, 10.674], [8.484, 0.117, 9.665], [9.453, 6.491, 10.079], [3.309, 4.565, 8.261], [6.03, 0.002, 5.143], [0.724, 1.404, 5.166], [8.658, 3.163, 16.756], [3.619, 2.713, 22.166], [5.369, 3.83, 22.447], [0.122, 5.24, 21.965], [5.363, 5.201, 23.916], [10.287, 7.135, 19.478], [7.092, 0.219, 19.783], [7.015, 5.298, 19.868], [7.122, 1.247, 23.557], [7.12, 10.49, 21.975], [8.912, 1.258, 19.704], [1.868, 10.45, 23.929], [5.414, 2.807, 18.208], [7.117, 7.964, 22.158], [1.788, 9.345, 20.412], [0.161, 1.694, 18.13], [8.072, 8.584, 14.499], [9.007, 8.222, 18.351], [3.521, 0.027, 19.809], [0.216, 5.292, 19.854], [1.842, 2.763, 18.546], [3.608, 5.241, 21.966], [0.487, 5.821, 16.251], [8.873, 3.828, 22.45], [8.866, 5.203, 23.917], [5.117, 1.251, 19.607], [5.392, 4.0, 20.301], [8.875, 10.451, 23.927], [5.37, 10.451, 23.93], [5.367, 9.081, 22.457], [3.767, 5.318, 19.761], [3.616, 10.489, 21.973], [7.469, 7.003, 18.991], [0.122, 2.714, 22.168], [3.613, 6.492, 23.551], [1.87, 3.831, 22.454], [0.148, 0.208, 19.854], [0.121, 10.491, 21.969], [0.116, 7.965, 22.161], [5.373, 2.394, 23.976], [1.862, 7.644, 23.98], [8.876, 4.453, 20.198], [4.961, 9.787, 16.764], [5.405, 9.332, 20.269], [3.621, 1.244, 23.557], [9.588, 7.126, 16.834], [1.911, 1.374, 20.043], [1.819, 6.721, 14.994], [1.872, 2.393, 23.984], [5.367, 7.641, 23.979], [2.952, 0.963, 17.778], [7.143, 9.382, 18.217], [7.114, 6.494, 23.546], [0.36, 9.311, 18.383], [7.112, 5.24, 21.961], [5.538, 7.99, 18.664], [8.868, 9.082, 22.453], [0.122, 1.242, 23.557], [8.858, 9.355, 20.282], [8.741, 0.406, 16.766], [6.547, 9.374, 15.45], [7.124, 2.714, 22.163], [8.863, 7.643, 23.978], [0.676, 4.529, 18.006], [1.86, 4.021, 20.28], [1.865, 9.082, 22.454], [3.615, 7.964, 22.167], [2.035, 4.323, 15.57], [3.584, 3.773, 18.358], [1.866, 5.202, 23.927], [8.871, 2.394, 23.984], [5.303, 6.6, 20.187], [0.116, 6.495, 23.55], [3.031, 5.141, 14.526], [1.734, 8.011, 18.883], [0.244, 6.624, 12.362], [6.405, 4.616, 18.006], [4.513, 5.685, 15.358], [6.312, 7.447, 16.563], [1.425, 5.403, 11.941], [2.785, 5.892, 12.911], [5.773, 5.805, 16.544], [3.394, 10.435, 16.325], [3.421, 8.76, 18.665], [0.935, 3.951, 12.352], [5.324, 2.594, 16.321], [7.054, 4.996, 15.607], [7.138, 1.73, 18.334], [4.377, 10.027, 12.176], [2.155, 6.602, 19.944], [1.944, 8.237, 14.506], [8.868, 1.722, 17.702], [5.146, 1.643, 15.205], [1.675, 7.162, 17.503], [3.749, 0.952, 15.055], [3.724, 3.751, 13.594], [4.542, 6.276, 17.893], [2.366, 9.273, 15.692]]}, "structure_after_r2SCAN": {"cell_angstrom": [10.5, 10.5, 29.0], "elements": "O Si O O O Si Si Si Si O O Si O O O O Si O O O O O O Si O Si O O O O O Si O O O O Si O O Si O O Si O Si Si O O O Si Si Si Si O Si Si O Si O O O Si Si O O O O O O O O O O Hf O O O Hf Hf Hf O O O Hf O O O O Hf Hf Hf Hf O Hf Hf O O O O O Hf Hf O O O Hf Hf Hf O O O O O O O Hf O O O O O O O Hf O O Hf Hf Hf O O Hf O O O O Hf O O O O O O Hf V V O O O O V O V V O O O O O O O Be V Be O O O O O", "tags": "1001110111111100000110001101011101111010101110000101000111010000011100012222111221212111111121221122212122212222111211122112121221112211221122121111111111111111111111111", "positions_angstrom": [[3.689, 1.929, 11.536], [4.524, 10.298, 5.679], [1.972, 4.996, 6.225], [3.442, 0.099, 9.696], [1.962, 5.115, 10.288], [4.442, 3.231, 12.101], [3.104, 3.962, 6.796], [8.273, 8.423, 12.81], [5.345, 7.474, 10.216], [0.824, 8.264, 10.333], [8.03, 6.864, 12.344], [0.577, 8.219, 11.958], [4.416, 4.255, 10.852], [7.592, 2.445, 9.576], [4.598, 0.019, 7.317], [3.506, 0.895, 5.016], [0.924, 6.164, 6.691], [7.426, 4.479, 6.072], [9.435, 8.549, 8.389], [8.209, 3.063, 13.894], [6.872, 7.068, 9.946], [1.912, 10.171, 6.621], [0.801, 6.593, 8.26], [9.848, 1.529, 6.024], [9.834, 4.959, 14.793], [7.99, 6.307, 10.814], [3.828, 8.836, 5.455], [7.953, 1.297, 11.961], [4.62, 3.964, 6.128], [6.588, 1.019, 14.368], [4.244, 6.482, 9.633], [10.377, 7.512, 9.23], [3.237, 8.404, 7.974], [5.877, 0.819, 10.382], [7.02, 9.256, 12.174], [5.487, 8.872, 14.243], [4.365, 0.601, 10.934], [7.57, 10.186, 7.273], [5.94, 2.831, 12.59], [2.565, 8.672, 6.499], [9.656, 8.974, 12.216], [9.697, 3.078, 6.43], [7.214, 2.029, 13.182], [5.055, 7.607, 11.818], [5.478, 8.941, 12.638], [2.15, 1.126, 5.899], [9.974, 0.565, 7.337], [9.91, 5.659, 6.307], [6.497, 2.114, 6.66], [3.5, 5.07, 9.76], [7.138, 0.727, 6.089], [7.476, 1.086, 10.409], [8.919, 4.444, 6.778], [8.658, 4.427, 8.397], [4.135, 9.626, 8.602], [7.391, 3.987, 9.274], [5.291, 8.873, 9.418], [8.504, 4.136, 15.049], [6.092, 4.233, 8.275], [1.721, 8.737, 12.926], [2.488, 2.455, 6.795], [8.942, 10.105, 8.155], [6.124, 3.7, 6.731], [1.508, 7.546, 6.017], [8.492, 1.073, 5.244], [7.513, 4.756, 10.703], [8.497, 0.081, 9.657], [9.392, 6.529, 10.058], [3.309, 4.565, 8.261], [6.03, 0.002, 5.143], [0.724, 1.404, 5.166], [8.79, 3.296, 16.457], [3.719, 2.834, 21.813], [5.469, 3.951, 22.095], [0.222, 5.361, 21.613], [5.462, 5.322, 23.564], [10.415, 7.268, 19.229], [7.197, 0.294, 19.397], [7.119, 5.437, 19.542], [7.222, 1.368, 23.204], [7.219, 10.611, 21.622], [8.994, 1.385, 19.291], [1.968, 10.571, 23.576], [5.55, 2.931, 17.91], [7.216, 8.085, 21.805], [1.863, 9.469, 20.061], [0.261, 1.734, 17.749], [8.227, 8.71, 14.414], [9.13, 8.269, 18.036], [3.629, 0.132, 19.452], [0.311, 5.393, 19.526], [1.929, 2.864, 18.19], [3.707, 5.362, 21.613], [0.628, 5.86, 15.97], [8.972, 3.949, 22.098], [8.965, 5.324, 23.565], [5.238, 1.356, 19.287], [5.508, 4.11, 19.954], [8.974, 10.572, 23.574], [5.469, 10.572, 23.578], [5.466, 9.202, 22.105], [3.861, 5.413, 19.422], [3.716, 10.61, 21.621], [7.567, 7.166, 18.754], [0.221, 2.834, 21.815], [3.712, 6.613, 23.198], [1.969, 3.952, 22.101], [0.238, 0.323, 19.486], [0.22, 10.612, 21.617], [0.215, 8.086, 21.808], [5.473, 2.514, 23.624], [1.961, 7.765, 23.628], [8.971, 4.565, 19.868], [5.085, 9.788, 16.684], [5.553, 9.433, 19.878], [3.72, 1.365, 23.204], [9.687, 7.099, 16.592], [2.0, 1.478, 19.689], [2.002, 6.75, 14.773], [1.972, 2.514, 23.631], [5.467, 7.762, 23.626], [3.06, 0.992, 17.47], [7.324, 9.478, 17.732], [7.214, 6.615, 23.194], [0.438, 9.404, 18.034], [7.212, 5.36, 21.609], [5.594, 8.07, 18.274], [8.967, 9.202, 22.101], [0.221, 1.363, 23.205], [8.935, 9.492, 19.923], [8.801, 0.536, 16.278], [6.872, 9.642, 15.462], [7.223, 2.835, 21.81], [8.962, 7.764, 23.625], [0.746, 4.597, 17.697], [1.931, 4.104, 19.939], [1.965, 9.202, 22.101], [3.714, 8.085, 21.814], [2.204, 4.369, 15.473], [3.689, 3.817, 18.072], [1.966, 5.322, 23.575], [8.97, 2.515, 23.631], [5.37, 6.7, 19.841], [0.215, 6.616, 23.198], [3.159, 5.159, 14.353], [1.794, 8.086, 18.603], [0.275, 6.635, 12.332], [6.555, 4.728, 17.686], [4.679, 5.818, 14.992], [6.487, 7.475, 16.326], [1.299, 5.276, 11.906], [2.777, 5.746, 12.707], [5.912, 5.879, 16.223], [3.559, 10.428, 16.081], [3.493, 8.796, 18.414], [0.75, 3.912, 12.494], [5.367, 2.786, 16.025], [7.205, 5.106, 15.282], [7.215, 1.738, 17.891], [4.468, 10.096, 12.179], [2.236, 6.664, 19.641], [2.107, 8.257, 14.298], [8.97, 1.8, 17.304], [5.255, 1.787, 14.945], [1.738, 7.251, 17.217], [3.954, 0.937, 14.826], [3.81, 3.708, 13.521], [4.62, 6.336, 17.543], [2.514, 9.28, 15.472]]}, "run_times": ["melt and quench of 2 cells with the learned potential PET-MAD, 64 runs (169 atoms): 3,076 to 5,686 s each on 4 vCPUs (AMD EPYC, Intel Xeon).", "r²SCAN relaxation, 127 runs (169 atoms): 107 to 1,197 s each on 16 vCPUs (AMD EPYC, Intel Xeon).", "HSE06 single point, 4 runs (169 atoms): 589 to 665 s each on 16 vCPUs (AMD EPYC)."]}